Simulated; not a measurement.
{"material": "HfSe₃ on In₂Se₃-oct", "family": "stacked monolayers of unlike semiconductors", "design": {"first": "In2Se3-oct", "second": "HfSe3"}, "what": "The band offsets of one monolayer on another. The barrier for an electron is the second sheet's conduction edge less the first's, and for a hole the first's valence edge less the second's. Where a sheet's two faces are of different elements, the one named last faces the other sheet. A polar sheet's free structure may be given either way up. No sheet's stability was tested. Structures are Cartesian, in Å.", "method": "Each free sheet is relaxed in r²SCAN+rVV10 within its structure type, after a rough relaxation in PBEsol. Its band edges against the vacuum are HSE06's, with r²SCAN's shift by spin–orbit coupling. A slightly strained common cell, relaxed in r²SCAN+rVV10, adds the dipole that joining makes. It stands for a twisted or incommensurate stack, on which the spacing and binding depend. The sheets' mixing of states and screening of each other are left out, as are excitons, and an alloy is one ordered cell. All is in VASP, without spin polarisation.", "check_against_measurements": {"summary": "No barrier for electrons was scored against a measurement in this family. Five between dichalcogenides of Mo, W or Pt were missed by 0.07 eV on average (Baranowski 2017, Li 2021, Catanzaro 2023, Zhao 2024, Zhang 2025). The one that was found for another sheet, from MoS₂ into BN, is converted from two measurements for holes that disagree (Xing 2020, Huberich 2026), and the calculation is 1.3 eV under their mean. The barrier for holes failed its check, mostly through doubtful measurements that it missed by up to 2.8 eV, as from WSe₂ into SnS₂ (Zribi 2019). It was 0.4 to 0.5 eV too small into BN from three dichalcogenides (Ulstrup 2019, Sushko 2020, Magorrian 2022), and 0.4 too large from MoSe₂ into PbI₂ (Xiao 2020). From WS₂ into GaS it is 0.97 eV, against 0.58 for stoichiometric GaS and 0.92 for a sulphur-poor film (Lu 2021). The least change below is a guess from those misses. No binding energy was checked.", "properties": {"barrier for electrons": {"bar": "unchecked", "least_change_taken_as_resolved": "0.6 eV"}}, "failed": {"barrier for holes": "an error in a change of 1.12 eV, against a bar of 0.35 and 1.07 for predicting no change, mostly through three doubtful measurements among nine"}}, "caution": "Some of these results are doubtful; see the notes after them.", "first": {"name": "In2Se3-oct", "formula": "In2Se3", "structure_type": "the polar α form, whose octahedral In is nearer the other sheet for oct, and whose tetrahedral In for tet", "edges_against_the_facing_vacuum_eV": {"r2SCAN": {"valence": -6.705, "conduction": -5.499}, "HSE06": {"valence": -6.989, "conduction": -5.432}, "HSE06_with_spin_orbit_shift": {"valence": -6.934, "conduction": -5.43}}, "edges_in_this_cell's_zone": ["Γ", "Γ"], "gap_eV": 1.504, "least_direct_gap_eV": 1.504, "vacuum_rise_from_far_to_facing_side_eV": 1.433, "before_relaxing": {"symbols": ["Se", "In", "Se", "In", "Se"], "cell": [[4.0348, 0.0, 0.0], [-2.0174, 3.494239, 0.0], [0.0, 0.0, 20.217328]], "positions": [[0.0, 0.0, 7.0], [0.0, 2.329493, 8.199109], [0.0, 2.329493, 10.819109], [2.0174, 1.164746, 12.018218], [0.0, 0.0, 13.217328]]}, "relaxed": {"symbols": ["Se", "In", "Se", "In", "Se"], "cell": [[4.032916, 0.0, 0.0], [-2.016458, 3.492607, 0.0], [0.0, 0.0, 20.744168]], "positions": [[0.0, 0.0, 7.0], [-0.0, 2.328405, 8.237844], [-0.0, 2.328405, 10.748834], [2.016458, 1.164202, 12.42927], [0.0, 0.0, 13.744168]]}}, "second": {"name": "HfSe3", "formula": "HfSe3", "structure_type": "chains of trigonal prisms, like ZrSe₃", "edges_against_the_facing_vacuum_eV": {"r2SCAN": {"valence": -5.581, "conduction": -4.835}, "HSE06": {"valence": -5.812, "conduction": -4.623}, "HSE06_with_spin_orbit_shift": {"valence": -5.667, "conduction": -4.614}}, "edges_in_this_cell's_zone": ["Γ", "0.60 Å⁻¹ from Γ"], "gap_eV": 1.053, "least_direct_gap_eV": 1.245, "vacuum_rise_from_far_to_facing_side_eV": 0.0, "before_relaxing": {"symbols": ["Se", "Hf", "Se", "Se", "Hf", "Se", "Se", "Se"], "cell": [[3.7495, 0.0, 0.0], [0.0, 5.448172, 0.0], [0.0, 0.0, 20.192354]], "positions": [[2.812125, 4.730988, 7.0], [0.937375, 3.537263, 8.615598], [2.812125, 2.343537, 7.0], [2.812125, 3.537263, 10.597301], [2.812125, 0.813177, 11.576756], [0.937375, 0.813177, 9.595053], [0.937375, 5.067623, 13.192354], [0.937375, 2.006902, 13.192354]]}, "relaxed": {"symbols": ["Se", "Hf", "Se", "Se", "Hf", "Se", "Se", "Se"], "cell": [[3.722391, 0.0, 0.0], [0.0, 5.417273, 0.0], [0.0, 0.0, 20.156427]], "positions": [[2.791793, 4.696473, 7.0], [0.930598, 3.517202, 8.612925], [2.791793, 2.337931, 7.0], [2.791793, 3.517202, 10.576239], [2.791793, 0.808565, 11.543501], [0.930598, 0.808565, 9.580187], [0.930598, 5.046568, 13.156427], [0.930598, 1.987836, 13.156427]]}}, "alignment": "type II, with electrons in In₂Se₃-oct and holes in HfSe₃, 0.53 eV apart", "barriers_from_first_into_second_eV": {"electron": 0.52, "hole": -0.972}, "stack": {"principal_strains": [[0.0242, -0.0032], [0.0032, -0.0226]], "spacing_A": 3.518, "rigid_binding_meV_per_A2": 14.63, "rise_of_second_sheet_by_the_dipole_eV": -0.295, "before_relaxing": {"symbols": ["Se", "In", "Se", "In", "Se", "Se", "In", "Se", "In", "Se", "Se", "In", "Se", "In", "Se", "Se", "In", "Se", "In", "Se", "Se", "In", "Se", "In", "Se", "Se", "In", "Se", "In", "Se", "Se", "In", "Se", "In", "Se", "Se", "In", "Se", "In", "Se", "Se", "In", "Se", "In", "Se", "Se", "In", "Se", "In", "Se", "Se", "In", "Se", "In", "Se", "Se", "Hf", "Se", "Se", "Hf", "Se", "Se", "Se", "Se", "Hf", "Se", "Se", "Hf", "Se", "Se", "Se", "Se", "Hf", "Se", "Se", "Hf", "Se", "Se", "Se", "Se", "Hf", "Se", "Se", "Hf", "Se", "Se", "Se", "Se", "Hf", "Se", "Se", "Hf", "Se", "Se", "Se", "Se", "Hf", "Se", "Se", "Hf", "Se", "Se", "Se", "Se", "Hf", "Se", "Se", "Hf", "Se", "Se", "Se", "Se", "Hf", "Se", "Se", "Hf", "Se", "Se", "Se"], "cell": [[10.752634, 0.0, 0.0], [0.378149, 14.711397, 0.0], [0.0, 0.0, 30.176595]], "positions": [[8.129492, 12.036597, 7.0], [7.420521, 9.807598, 8.237844], [7.420521, 9.807598, 10.748834], [5.837171, 11.590798, 12.42927], [8.129492, 12.036597, 13.744168], [9.003872, 8.024398, 7.0], [8.294902, 5.795398, 8.237844], [8.294902, 5.795398, 10.748834], [6.711552, 7.578599, 12.42927], [9.003872, 8.024398, 13.744168], [9.878253, 4.012199, 7.0], [9.169283, 1.783199, 8.237844], [9.169283, 1.783199, 10.748834], [7.585932, 3.5664, 12.42927], [9.878253, 4.012199, 13.744168], [4.25382, 13.373997, 7.0], [3.54485, 11.144997, 8.237844], [3.54485, 11.144997, 10.748834], [1.961499, 12.928198, 12.42927], [4.25382, 13.373997, 13.744168], [5.128201, 9.361798, 7.0], [4.419231, 7.132798, 8.237844], [4.419231, 7.132798, 10.748834], [2.83588, 8.915998, 12.42927], [5.128201, 9.361798, 13.744168], [6.002581, 5.349599, 7.0], [5.293611, 3.120599, 8.237844], [5.293611, 3.120599, 10.748834], [3.710261, 4.903799, 12.42927], [6.002581, 5.349599, 13.744168], [6.876962, 1.3374, 7.0], [6.546141, 13.819797, 8.237844], [6.546141, 13.819797, 10.748834], [4.584642, 0.8916, 12.42927], [6.876962, 1.3374, 13.744168], [1.252529, 10.699198, 7.0], [0.543559, 8.470198, 8.237844], [0.543559, 8.470198, 10.748834], [9.712842, 10.253398, 12.42927], [1.252529, 10.699198, 13.744168], [2.12691, 6.686999, 7.0], [1.41794, 4.457999, 8.237844], [1.41794, 4.457999, 10.748834], [10.587223, 6.241199, 12.42927], [2.12691, 6.686999, 13.744168], [3.001291, 2.674799, 7.0], [2.292321, 0.4458, 8.237844], [2.292321, 0.4458, 10.748834], [0.70897, 2.229, 12.42927], [3.001291, 2.674799, 13.744168], [0.0, 0.0, 7.0], [10.421812, 12.482397, 8.237844], [10.421812, 12.482397, 10.748834], [8.838462, 14.265597, 12.42927], [0.0, 0.0, 13.744168], [5.183675, 8.445161, 23.176595], [4.060588, 10.284085, 21.56367], [2.842964, 8.445161, 23.176595], [4.01332, 8.445161, 19.600356], [1.325161, 8.445161, 18.633094], [1.372429, 10.284085, 20.596408], [5.578392, 10.284085, 17.020168], [2.542785, 10.284085, 17.020168], [10.559992, 8.445161, 23.176595], [9.436905, 10.284085, 21.56367], [8.219281, 8.445161, 23.176595], [9.389636, 8.445161, 19.600356], [6.701477, 8.445161, 18.633094], [6.748746, 10.284085, 20.596408], [10.954708, 10.284085, 17.020168], [7.919101, 10.284085, 17.020168], [5.089138, 4.767312, 23.176595], [3.966051, 6.606236, 21.56367], [2.748427, 4.767312, 23.176595], [3.918782, 4.767312, 19.600356], [1.230623, 4.767312, 18.633094], [1.277892, 6.606236, 20.596408], [5.483854, 6.606236, 17.020168], [2.448247, 6.606236, 17.020168], [10.465455, 4.767312, 23.176595], [9.342368, 6.606236, 21.56367], [8.124744, 4.767312, 23.176595], [9.295099, 4.767312, 19.600356], [6.60694, 4.767312, 18.633094], [6.654209, 6.606236, 20.596408], [10.860171, 6.606236, 17.020168], [7.824564, 6.606236, 17.020168], [4.994601, 1.089463, 23.176595], [3.871514, 2.928387, 21.56367], [2.65389, 1.089463, 23.176595], [3.824245, 1.089463, 19.600356], [1.136086, 1.089463, 18.633094], [1.183355, 2.928387, 20.596408], [5.389317, 2.928387, 17.020168], [2.35371, 2.928387, 17.020168], [10.370917, 1.089463, 23.176595], [9.247831, 2.928387, 21.56367], [8.030207, 1.089463, 23.176595], [9.200562, 1.089463, 19.600356], [6.512403, 1.089463, 18.633094], [6.559672, 2.928387, 20.596408], [10.765634, 2.928387, 17.020168], [7.730027, 2.928387, 17.020168], [5.278212, 12.12301, 23.176595], [4.155125, 13.961934, 21.56367], [2.937501, 12.12301, 23.176595], [4.107857, 12.12301, 19.600356], [1.419698, 12.12301, 18.633094], [1.466966, 13.961934, 20.596408], [5.672929, 13.961934, 17.020168], [2.637322, 13.961934, 17.020168], [10.654529, 12.12301, 23.176595], [9.531442, 13.961934, 21.56367], [8.313818, 12.12301, 23.176595], [9.484173, 12.12301, 19.600356], [6.796015, 12.12301, 18.633094], [6.843283, 13.961934, 20.596408], [11.049246, 13.961934, 17.020168], [8.013638, 13.961934, 17.020168]]}, "relaxed": {"symbols": ["Se", "In", "Se", "In", "Se", "Se", "In", "Se", "In", "Se", "Se", "In", "Se", "In", "Se", "Se", "In", "Se", "In", "Se", "Se", "In", "Se", "In", "Se", "Se", "In", "Se", "In", "Se", "Se", "In", "Se", "In", "Se", "Se", "In", "Se", "In", "Se", "Se", "In", "Se", "In", "Se", "Se", "In", "Se", "In", "Se", "Se", "In", "Se", "In", "Se", "Se", "Hf", "Se", "Se", "Hf", "Se", "Se", "Se", "Se", "Hf", "Se", "Se", "Hf", "Se", "Se", "Se", "Se", "Hf", "Se", "Se", "Hf", "Se", "Se", "Se", "Se", "Hf", "Se", "Se", "Hf", "Se", "Se", "Se", "Se", "Hf", "Se", "Se", "Hf", "Se", "Se", "Se", "Se", "Hf", "Se", "Se", "Hf", "Se", "Se", "Se", "Se", "Hf", "Se", "Se", "Hf", "Se", "Se", "Se", "Se", "Hf", "Se", "Se", "Hf", "Se", "Se", "Se"], "cell": [[10.752634, 0.0, 0.0], [0.378149, 14.711397, 0.0], [0.0, 0.0, 30.415065]], "positions": [[8.121989, 12.043584, 7.004973], [7.431333, 9.794577, 8.216018], [7.417992, 9.810044, 10.734006], [5.830807, 11.594794, 12.408611], [8.134867, 12.03376, 13.714817], [8.996183, 8.032519, 7.0], [8.306466, 5.787307, 8.21697], [8.290725, 5.799803, 10.732947], [6.70551, 7.584249, 12.403959], [9.00728, 8.027494, 13.717229], [9.871258, 4.021347, 7.00277], [9.179825, 1.77565, 8.215857], [9.167071, 1.784671, 10.733477], [7.576617, 3.570746, 12.408452], [9.880255, 4.016389, 13.708019], [4.246664, 13.381555, 7.002582], [3.558728, 11.132922, 8.215964], [3.546856, 11.145343, 10.730996], [1.955711, 12.94, 12.394383], [4.257097, 13.359651, 13.703099], [5.122267, 9.366621, 7.000402], [4.434394, 7.120734, 8.215986], [4.418889, 7.131898, 10.731691], [2.828252, 8.92681, 12.394164], [5.130007, 9.344521, 13.702256], [5.997933, 5.356525, 7.000555], [5.305116, 3.112431, 8.218948], [5.292723, 3.122577, 10.734676], [3.707916, 4.911016, 12.398074], [6.010829, 5.335995, 13.707604], [6.868765, 1.345741, 7.00248], [6.556732, 13.810452, 8.218316], [6.544394, 13.822112, 10.735387], [4.582333, 0.894059, 12.405409], [6.880765, 1.328199, 13.714975], [1.246572, 10.705749, 7.004086], [0.554453, 8.458985, 8.217295], [0.540944, 8.470845, 10.732124], [9.701213, 10.260646, 12.402508], [1.257181, 10.701164, 13.68795], [2.120936, 6.693412, 7.002822], [1.428928, 4.44745, 8.217393], [1.416489, 4.46229, 10.73274], [10.569908, 6.253115, 12.406109], [2.130164, 6.683594, 13.684913], [2.995163, 2.682049, 7.004007], [2.301852, 0.433973, 8.216381], [2.292208, 0.447951, 10.731099], [0.700542, 2.243882, 12.397432], [3.011219, 2.666032, 13.692136], [-0.008446, 0.007954, 7.0014], [10.432975, 12.474113, 8.218501], [10.419138, 12.484301, 10.734491], [8.827887, 14.27323, 12.408562], [0.007686, 0.007318, 13.693599], [5.192409, 8.427966, 23.412438], [4.060095, 10.284586, 21.789459], [2.836972, 8.462231, 23.414763], [4.012109, 8.445372, 19.814215], [1.320396, 8.443589, 18.845282], [1.371651, 10.282492, 20.823769], [5.569378, 10.319422, 17.239364], [2.548854, 10.261534, 17.213503], [10.567959, 8.427682, 23.413195], [9.435966, 10.2834, 21.789517], [8.212488, 8.461971, 23.414613], [9.387938, 8.443831, 19.811985], [6.703857, 8.446449, 18.839715], [6.748917, 10.284104, 20.819748], [10.946425, 10.298206, 17.22738], [7.924122, 10.257546, 17.207613], [5.097975, 4.750039, 23.412557], [3.966007, 6.606415, 21.789394], [2.742578, 4.784234, 23.414261], [3.917507, 4.766352, 19.81399], [1.218895, 4.766383, 18.849413], [1.273775, 6.606048, 20.826233], [5.476247, 6.637144, 17.215757], [2.463158, 6.584947, 17.264364], [10.473227, 4.749873, 23.41317], [9.341749, 6.60585, 21.789591], [8.117842, 4.784108, 23.414561], [9.291275, 4.767054, 19.81169], [6.603739, 4.768771, 18.83402], [6.653501, 6.604765, 20.818068], [10.861874, 6.619155, 17.194255], [7.830952, 6.5805, 17.212016], [5.003582, 1.072331, 23.412555], [3.871481, 2.928122, 21.789005], [2.648189, 1.106389, 23.414668], [3.824083, 1.088292, 19.812142], [1.135021, 1.08576, 18.847638], [1.180327, 2.926506, 20.82567], [5.384755, 2.946386, 17.196394], [2.364458, 2.918653, 17.257128], [10.378785, 1.071915, 23.412572], [9.247265, 2.928291, 21.789195], [8.023443, 1.106299, 23.41442], [9.198199, 1.089457, 19.812971], [6.513734, 1.09228, 18.833791], [6.558302, 2.928183, 20.815897], [10.762122, 2.929277, 17.215941], [7.740012, 2.915465, 17.211647], [5.286886, 12.105839, 23.412442], [4.154686, 13.962025, 21.789179], [2.931462, 12.140044, 23.415065], [4.107888, 12.123299, 19.812261], [1.425279, 12.118536, 18.843463], [1.467361, 13.958687, 20.823647], [5.668645, 13.98427, 17.217161], [2.636723, 13.950893, 17.203675], [10.662534, 12.105525, 23.412717], [9.530578, 13.961564, 21.788941], [8.307074, 12.139929, 23.414428], [9.483782, 12.121634, 19.813252], [6.803396, 12.125833, 18.839415], [6.842575, 13.96289, 20.817622], [11.034507, 13.964778, 17.249489], [8.023513, 13.949296, 17.208056]]}}, "notes_on_the_results": {"warnings": ["Whatever its alignment is said to be, the junction has next to no gap, by HSE06's or r²SCAN's edges or at the k-points of the strained stack. Electrons can then cross between the sheets, which the stack's coarse k-mesh counts badly, so the dipole, the barriers and the type of alignment are unreliable."]}, "run_times": ["r²SCAN+rVV10 relaxation of a free sheet in VASP, on 8×8 k-points (5 atoms): 721 s on 16 vCPUs (AMD EPYC).", "r²SCAN and HSE06 bands of a free sheet in VASP, on 12×12 k-points (5 atoms): 525 s on 16 vCPUs (Intel Xeon).", "r²SCAN bands of a free sheet with spin–orbit coupling in VASP, on 24×24 k-points (5 atoms): 746 s on 16 vCPUs (AMD EPYC).", "r²SCAN+rVV10 relaxation of a free sheet in VASP, on 9×6 k-points (8 atoms): 1,278 s on 16 vCPUs (Intel Xeon).", "r²SCAN and HSE06 bands of a free sheet in VASP, on 12×10 k-points (8 atoms): 581 s on 60 vCPUs (AMD EPYC).", "r²SCAN bands of a free sheet with spin–orbit coupling in VASP, on 12×10 k-points (8 atoms): 486 s on 60 vCPUs (Intel Xeon).", "r²SCAN+rVV10 search for the stack's spacing in VASP, on 2×2 k-points (119 atoms): 5,792 s on 60 vCPUs (Intel Xeon).", "r²SCAN+rVV10 relaxation of the stack in VASP, on 2×2 k-points (119 atoms): 3,349 s on 60 vCPUs (AMD EPYC).", "r²SCAN+rVV10 energy and dipole of the stack in VASP, on 2×2 k-points (119 atoms): 2,547 s on 60 vCPUs (AMD EPYC).", "r²SCAN+rVV10 energy and dipole of the stack's lower sheet in VASP, on 2×2 k-points (55 atoms): 484 s on 60 vCPUs (AMD EPYC).", "r²SCAN+rVV10 energy and dipole of the stack's upper sheet in VASP, on 2×2 k-points (64 atoms): 1,183 s on 60 vCPUs (AMD EPYC)."]}